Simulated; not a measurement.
{"formula": "BaHf(PO4)2", "space_group": "C2/m", "property": "shifts of the vibrations at Γ with pressure", "method": {"name": "harmonic modes at Γ, from force constants by perturbation theory in r²SCAN, in cells with 2% less and more volume, with the shape and atoms relaxed", "program": "The DFT code, with our own scripts for the modes and their slopes", "known_error": "In our tests on 14 insulators without moments, half of 62 measured slopes, all under 10 cm⁻¹ per GPa, were met within 0.4, and nine in ten within 1.1."}, "notes": ["A Grüneisen parameter is −d ln ν/d ln V, and a slope is that times the frequency over the bulk modulus, both at zero pressure and 0 K.", "Under 50 cm⁻¹ neither a Grüneisen parameter nor a slope counts as a value, since a small error in the forces can change them much.", "In our tests, two codes' Grüneisen parameters differed by up to 0.15 for lines above 170 cm⁻¹, and mostly by up to 0.4 for those from 90 to 150, and none under 90 was compared. For a line near 90 cm⁻¹ that pressure softens fast, they were −5.9 and −4.4.", "Polar modes are taken at their transverse frequencies.", "The cell's angles change too, so the axes' changes needn't add up to the volume's.", "Wavevectors q are in the reciprocal axes of the conventional cell.", "The values leave out spin–orbit coupling.", "The remaining notes are on the crystal's structure and ground state.", "The gap in r²SCAN is typically 20 to 30% too narrow, by our tests."], "caution": "Some of these results are doubtful; see the notes after them.", "values": {"highest_mode_slope_cm-1_per_GPa": 4.0, "highest_mode_gruneisen_parameter": 0.18, "least_gruneisen_parameter_of_modes_from_50_cm-1": -3.3, "modes": [{"frequency_cm-1": 46, "symmetry": "Au", "allowed_in": "infrared", "gruneisen_parameter": null, "slope_cm-1_per_GPa": null, "kinetic_energy_and_motion": "Ba 60%, O 26%"}, {"frequency_cm-1": 56, "symmetry": "Bu", "allowed_in": "infrared", "gruneisen_parameter": 3.5, "slope_cm-1_per_GPa": 3.7, "kinetic_energy_and_motion": "Ba 71%, Hf 18%"}, {"frequency_cm-1": 96, "symmetry": "Au", "allowed_in": "infrared", "gruneisen_parameter": -3.3, "slope_cm-1_per_GPa": -5.8, "kinetic_energy_and_motion": "O 73%, Hf 17%; turns PO₄ groups"}, {"frequency_cm-1": 97, "symmetry": "Bg", "allowed_in": "Raman", "gruneisen_parameter": 2.2, "slope_cm-1_per_GPa": 3.9, "kinetic_energy_and_motion": "O 99%; turns PO₄ groups"}, {"frequency_cm-1": 118, "symmetry": "Bu", "allowed_in": "infrared", "gruneisen_parameter": 2.6, "slope_cm-1_per_GPa": 5.5, "kinetic_energy_and_motion": "O 55%, Ba 36%"}, {"frequency_cm-1": 138, "symmetry": "Ag", "allowed_in": "Raman", "gruneisen_parameter": 2.3, "slope_cm-1_per_GPa": 5.8, "kinetic_energy_and_motion": "O 82%, P 18%"}, {"frequency_cm-1": 156, "symmetry": "Bu", "allowed_in": "infrared", "gruneisen_parameter": 2.5, "slope_cm-1_per_GPa": 7.2, "kinetic_energy_and_motion": "O 41%, Ba 38%, Hf 20%"}, {"frequency_cm-1": 172, "symmetry": "Bg", "allowed_in": "Raman", "gruneisen_parameter": 3.67, "slope_cm-1_per_GPa": 11.6, "kinetic_energy_and_motion": "O 81%, P 19%; shifts PO₄ groups"}, {"frequency_cm-1": 193, "symmetry": "Au", "allowed_in": "infrared", "gruneisen_parameter": 0.57, "slope_cm-1_per_GPa": 2.0, "kinetic_energy_and_motion": "O 92%; turns PO₄ groups"}, {"frequency_cm-1": 212, "symmetry": "Ag", "allowed_in": "Raman", "gruneisen_parameter": 0.61, "slope_cm-1_per_GPa": 2.4, "kinetic_energy_and_motion": "O 74%, P 26%; shifts PO₄ groups"}, {"frequency_cm-1": 213, "symmetry": "Bu", "allowed_in": "infrared", "gruneisen_parameter": 0.22, "slope_cm-1_per_GPa": 0.9, "kinetic_energy_and_motion": "Hf 47%, O 42%"}, {"frequency_cm-1": 230, "symmetry": "Au", "allowed_in": "infrared", "gruneisen_parameter": 1.14, "slope_cm-1_per_GPa": 4.8, "kinetic_energy_and_motion": "O 63%, Hf 32%"}, {"frequency_cm-1": 243, "symmetry": "Bg", "allowed_in": "Raman", "gruneisen_parameter": 1.48, "slope_cm-1_per_GPa": 6.7, "kinetic_energy_and_motion": "O 94%; turns PO₄ groups"}, {"frequency_cm-1": 309, "symmetry": "Bu", "allowed_in": "infrared", "gruneisen_parameter": 1.16, "slope_cm-1_per_GPa": 6.6, "kinetic_energy_and_motion": "O 51%, Hf 41%"}, {"frequency_cm-1": 341, "symmetry": "Ag", "allowed_in": "Raman", "gruneisen_parameter": 1.64, "slope_cm-1_per_GPa": 10.3, "kinetic_energy_and_motion": "O 78%, P 22%"}, {"frequency_cm-1": 392, "symmetry": "Bu", "allowed_in": "infrared", "gruneisen_parameter": 0.37, "slope_cm-1_per_GPa": 2.7, "kinetic_energy_and_motion": "O 99%; bends PO₄ groups"}, {"frequency_cm-1": 414, "symmetry": "Ag", "allowed_in": "Raman", "gruneisen_parameter": 0.43, "slope_cm-1_per_GPa": 3.3, "kinetic_energy_and_motion": "O 100%; bends PO₄ groups"}, {"frequency_cm-1": 421, "symmetry": "Au", "allowed_in": "infrared", "gruneisen_parameter": 0.86, "slope_cm-1_per_GPa": 6.7, "kinetic_energy_and_motion": "O 98%; bends PO₄ groups"}, {"frequency_cm-1": 456, "symmetry": "Bg", "allowed_in": "Raman", "gruneisen_parameter": 0.82, "slope_cm-1_per_GPa": 6.9, "kinetic_energy_and_motion": "O 100%; bends PO₄ groups"}, {"frequency_cm-1": 524, "symmetry": "Bu", "allowed_in": "infrared", "gruneisen_parameter": 0.07, "slope_cm-1_per_GPa": 0.6, "kinetic_energy_and_motion": "O 69%, P 31%; bends PO₄ groups"}, {"frequency_cm-1": 545, "symmetry": "Ag", "allowed_in": "Raman", "gruneisen_parameter": 0.04, "slope_cm-1_per_GPa": 0.4, "kinetic_energy_and_motion": "O 71%, P 29%; bends PO₄ groups"}, {"frequency_cm-1": 577, "symmetry": "Au", "allowed_in": "infrared", "gruneisen_parameter": 0.03, "slope_cm-1_per_GPa": 0.3, "kinetic_energy_and_motion": "O 62%, P 35%; bends PO₄ groups"}, {"frequency_cm-1": 580, "symmetry": "Bg", "allowed_in": "Raman", "gruneisen_parameter": 0.04, "slope_cm-1_per_GPa": 0.5, "kinetic_energy_and_motion": "O 61%, P 39%; bends PO₄ groups"}, {"frequency_cm-1": 623, "symmetry": "Bu", "allowed_in": "infrared", "gruneisen_parameter": 0.34, "slope_cm-1_per_GPa": 3.9, "kinetic_energy_and_motion": "O 65%, P 33%; bends PO₄ groups"}, {"frequency_cm-1": 644, "symmetry": "Ag", "allowed_in": "Raman", "gruneisen_parameter": 0.51, "slope_cm-1_per_GPa": 6.0, "kinetic_energy_and_motion": "O 74%, P 26%; bends PO₄ groups"}, {"frequency_cm-1": 954, "symmetry": "Au", "allowed_in": "infrared", "gruneisen_parameter": 0.27, "slope_cm-1_per_GPa": 4.8, "kinetic_energy_and_motion": "O 60%, P 40%; stretches P–O antisymmetrically"}, {"frequency_cm-1": 973, "symmetry": "Bu", "allowed_in": "infrared", "gruneisen_parameter": 0.21, "slope_cm-1_per_GPa": 3.8, "kinetic_energy_and_motion": "O 73%, P 27%; stretches P–O antisymmetrically"}, {"frequency_cm-1": 976, "symmetry": "Bg", "allowed_in": "Raman", "gruneisen_parameter": 0.28, "slope_cm-1_per_GPa": 5.1, "kinetic_energy_and_motion": "O 64%, P 36%; stretches P–O antisymmetrically"}, {"frequency_cm-1": 1002, "symmetry": "Ag", "allowed_in": "Raman", "gruneisen_parameter": 0.25, "slope_cm-1_per_GPa": 4.5, "kinetic_energy_and_motion": "O 76%, P 24%; stretches P–O"}, {"frequency_cm-1": 1033, "symmetry": "Bu", "allowed_in": "infrared", "gruneisen_parameter": 0.13, "slope_cm-1_per_GPa": 2.6, "kinetic_energy_and_motion": "O 89%; stretches P–O"}, {"frequency_cm-1": 1052, "symmetry": "Ag", "allowed_in": "Raman", "gruneisen_parameter": 0.11, "slope_cm-1_per_GPa": 2.2, "kinetic_energy_and_motion": "O 88%; stretches P–O"}, {"frequency_cm-1": 1104, "symmetry": "Bu", "allowed_in": "infrared", "gruneisen_parameter": 0.21, "slope_cm-1_per_GPa": 4.3, "kinetic_energy_and_motion": "O 57%, P 43%; stretches P–O antisymmetrically"}, {"frequency_cm-1": 1197, "symmetry": "Ag", "allowed_in": "Raman", "gruneisen_parameter": 0.18, "slope_cm-1_per_GPa": 4.0, "kinetic_energy_and_motion": "O 59%, P 41%; stretches P–O antisymmetrically"}], "bulk_modulus_GPa": 54, "percent_change_of_axes_for_1_percent_of_volume": {"a": 0.63, "b": 0.07, "c": 0.28}}, "structure": {"cell": {"a": 8.546, "b": 5.313, "c": 7.892, "beta": 93.46}, "sites": [["Ba", "2a", 0, 0, 0], ["Hf", "2c", 0, 0, 0.5], ["P", "4i", 0.3636, 0, 0.719], ["O", "4i", 0.2282, 0, 0.5828], ["O", "4i", 0.313, 0, 0.8991], ["O", "8j", 0.0349, 0.2637, 0.3111]], "relaxed_in": "r²SCAN", "starting_structure": "a calculated one from the Materials Project"}, "ground_state": {"method": "r²SCAN", "program": "dft", "energy_above_hull_meV_per_atom": 0, "magnetic_order": "none"}, "notes_on_the_results": {"notes": ["Its harmonic spectrum, by frozen waves, has a mode of 34i cm⁻¹ at q = (1, 0, 1/2), so the crystal may distort at 0 K, and all of this is for the undistorted structure."]}, "run_times": {"this_property": ["r²SCAN relaxation in a fixed cell, 7 runs (12 atoms, 240 k-points): from 12 s (4 steps) to 20 s (6 steps) on 16 vCPUs (AMD EPYC), summing to 1.7 min.", "r²SCAN DFPT Γ-point phonons with their ground state, 3 runs (12 atoms, 48 k-points): 17 to 25 s each on 16 vCPUs (AMD EPYC), summing to 60 s.", "Together these used 43 vCPU-minutes."]}}